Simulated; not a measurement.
{"formula": "La3Ga3Al2", "space_group": "Cmcm", "property": "electric field gradients and quadrupole couplings", "method": {"name": "r²SCAN", "program": "dft", "known_error": "In our tests on 74 crystals, 83 quadrupole couplings of various elements lay typically 10% from the measured ones, and within 25% four times in five, though small ones can be far off."}, "notes": ["The gradients are for atoms at rest. Vzz is the tensor's principal value of largest size. A coupling is the size of eQVzz/h, for the isotope's tabulated quadrupole moment Q (Stone, IAEA, INDC(NDS)-0833, 2021). A site's number counts its element's sites in the structure's order."], "caution": "Some of these results are doubtful; see the notes after them.", "values": {"sites": {"La1": {"Vzz_1e21_V_per_m2": -5.5, "asymmetry": 0.61, "isotope": "139La", "quadrupole_coupling_size_MHz": 27.4, "highest_NQR_line_MHz": 5.64}, "La2": {"Vzz_1e21_V_per_m2": 2.9, "asymmetry": 0.33, "isotope": "139La", "quadrupole_coupling_size_MHz": 14.4, "highest_NQR_line_MHz": 3.06}, "Ga1": {"Vzz_1e21_V_per_m2": 5.46, "asymmetry": 0.48, "isotope": "69Ga", "quadrupole_coupling_size_MHz": 22.6, "highest_NQR_line_MHz": 11.7}, "Ga2": {"Vzz_1e21_V_per_m2": 1.52, "asymmetry": 0.88, "isotope": "69Ga", "quadrupole_coupling_size_MHz": 6.28, "highest_NQR_line_MHz": 3.52}, "Al": {"Vzz_1e21_V_per_m2": 0.55, "asymmetry": 0.05, "Vzz_axis": "towards a neighbouring Ga", "isotope": "27Al", "quadrupole_coupling_size_MHz": 1.96, "highest_NQR_line_MHz": 0.587}}}, "structure": {"cell": {"a": 4.352, "b": 11.707, "c": 16.085}, "sites": [["La", "4c", 0, 0.0456, 0.25], ["La", "8f", 0, 0.3508, 0.0942], ["Ga", "4c", 0, 0.7729, 0.25], ["Ga", "8f", 0, 0.0758, 0.0526], ["Al", "8f", 0, 0.357, 0.6171]], "relaxed_in": "r²SCAN", "starting_structure": "a calculated one from the Alexandria database"}, "ground_state": {"method": "r²SCAN", "program": "dft", "energy_above_hull_meV_per_atom": 46, "magnetic_order": "none"}, "notes_on_the_results": {"notes": ["Among the atoms of Al, Vzz lies along 2 different directions.", "By Löwdin's projections, Al's p orbital along the axis of Vzz holds 0.71 electrons, and the two across it 0.77 each on average. These counts move charge from anions to cations, so they compare only between sites with like neighbours, and to about 0.03 electron. In our tests an imbalance of under 0.2 electron followed the gradient poorly.", "At La1, La2, Ga1 and Ga2, a coarser mesh of k-points may change the gradient by up to a quarter, or by 0.04 × 10²¹ V/m² where it is small.", "Where the asymmetry is near 1, Vzz's sign and axis say little.", "The remaining notes are on the crystal's structure and ground state.", "Another structure of this formula, one from Alexandria in space group Cmcm too but with its atoms arranged differently, lies 5 meV per atom below the crystal."]}, "run_times": {"this_property": ["r²SCAN single point with electric field gradients, 2 runs (16 atoms): 25 s (288 k-points) and 30 s (480 k-points) on 16 vCPUs (Intel Xeon).", "r²SCAN single point (16 atoms, 288 k-points): 34 s on 16 vCPUs (Intel Xeon).", "Together these used 24 vCPU-minutes."]}}